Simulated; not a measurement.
{"formula": "Yb5Ni4Sn10", "space_group": "P4/mbm", "property": "orbital make-up of the electronic states", "method": {"name": "r²SCAN, with Löwdin's projections of the states", "program": "our DFT code", "known_error": "In our tests on 61 crystals, our DFT code and VASP agreed within 0.05 eV on a centre and 1 point on a share nine times in ten, but another choice of orbitals often changes a share by 10 to 60% of itself, and typically moves a centre by 0.1 eV, or by 0.3 for an early metal's d and 0.7 for a metal's p."}, "notes": ["Our DFT code projects the states on free atoms' orbitals, made orthogonal by Löwdin's method, and our own script averages over energy, so counts and shares are approximate.", "A shell's centre is the mean energy of the middle 80% of its filled states, over all its element's atoms, and its marks are the means around their 10% and 90% points. Its count includes its share of the bonds, so a formally empty shell has one too.", "Energies are from the Fermi level, and states are counted down to −12 eV, or −17 for Yb 5d, Sn 5s and Sn 5p. A shell may have gaps between its marks, so its centre is a mean and needn't be a level. Weight in a distant band can pull a mark far out, and the centre too.", "Densities of states are of both spins, and are converged to about 5%, except beside narrow peaks and in dips. Those at the Fermi level are averaged over about 0.1 eV, so beside a steep edge they take in its tail.", "The rest of the states lies in shells that aren't named, such as most elements' outer s, or in no orbital, as between the atoms. Most metals' empty p shells aren't projected on, so their neighbours' counts and shares take in part of that weight.", "The d shell of Yb is wide enough to take in part of the neighbours' states, so its weight in the filled states and at the Fermi level can be too high.", "These states are calculated without spin–orbit coupling, which would split Sn 5p and Yb 4f.", "The remaining notes are on the crystal's structure and ground state.", "r²SCAN binds trivalent Yb too weakly, by about 0.6 eV for each Yb atom beyond its usual error, and divalent YbCl₂ by 0.4, in our tests against measurement. It also puts Yb's filled 4f levels too high, which narrows the gap of a compound of divalent Yb or closes it."], "caution": "The crystal's structure or ground state is in some doubt; see the notes after the results.", "values": {"filled_shells": {"Yb 5d": {"electrons_per_atom": 2.0, "centre_eV": -3.58, "lower_mark_eV": -8.6, "upper_mark_eV": -0.5}, "Yb 4f": {"electrons_per_atom": 13.7, "centre_eV": -0.3, "lower_mark_eV": -0.5, "upper_mark_eV": -0.2}, "Ni 3d": {"electrons_per_atom": 8.9, "centre_eV": -2.01, "lower_mark_eV": -3.1, "upper_mark_eV": -1.0}, "Sn 5s": {"electrons_per_atom": 1.3, "centre_eV": -7.54, "lower_mark_eV": -9.9, "upper_mark_eV": -3.2}, "Sn 5p": {"electrons_per_atom": 2.7, "centre_eV": -2.93, "lower_mark_eV": -6.7, "upper_mark_eV": -0.8}}, "states_at_the_fermi_level_per_eV_per_atom": 0.74, "mean_states_per_eV_per_atom_in_ranges_from_the_fermi_level": {"−1.5 to 0 eV": 3.08, "−0.3 to 0 eV": 7.23, "0 to 0.3 eV": 0.48, "0 to 1.5 eV": 0.38}, "shares_at_the_fermi_level_percent": {"Yb 4f": 48, "Sn 5p": 21, "Yb 5d": 14, "Ni 3d": 12, "Sn 5s": 3, "the rest": 2}, "states_at_the_fermi_level_per_eV_per_atom_of_its_element": {"Yb 5d": 0.39, "Yb 4f": 1.35, "Ni 3d": 0.41, "Sn 5s": 0.047, "Sn 5p": 0.29}}, "structure": {"cell": {"a": 13.752, "c": 4.485}, "sites": [["Yb", "2a", 0, 0, 0], ["Yb", "4h", 0.1061, 0.6061, 0.5], ["Yb", "4h", 0.3199, 0.8199, 0.5], ["Ni", "8i", 0.0333, 0.2439, 0], ["Sn", "4g", 0.4275, 0.9275, 0], ["Sn", "8i", 0.1493, 0.7995, 0], ["Sn", "8j", 0.0093, 0.1656, 0.5]], "relaxed_in": "r²SCAN", "starting_structure": "a calculated one from the Materials Project"}, "ground_state": {"method": "r²SCAN", "program": "our DFT code", "energy_above_hull_meV_per_atom": 0, "magnetic_order": "none"}, "notes_on_the_results": {"notes": ["Within 1.5 eV of the Fermi level the density of states, per eV and atom and averaged over about 0.1 eV, is highest (13.28) at −0.30 eV. It stays above half of that from −0.42 to −0.18 eV. Within 1.5 eV of the Fermi level it is lowest (0.27) at +1.05 eV.", "The remaining notes are on the crystal's structure and ground state.", "Spin–orbit coupling takes the ground state's density of states at the Fermi level from 0.74 to 2.04 per eV per atom. So large a change may come from a sharp peak, and is then unreliable."]}, "run_times": {"this_property": ["Our DFT code, r²SCAN single point with density of states (38 atoms, 72 k-points, 375-point k-mesh for the density of states): 7.2 min on 16 vCPUs (Intel Xeon)."]}}